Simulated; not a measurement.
{"material": "amorphous HfAl₂O₅", "defect": "La in place of Hf", "method": "These results are calculated by density functional theory, in the hybrid HSE06 unless a key names another functional. The film is modelled by 6 periodic cells, with no surface, which were chosen from 8 for a low energy and a wide gap. First the learned potential PET-MAD-S 1.6 quenched them from the melt at about 70 K/ps, with springs to keep hot anions from pairing. r²SCAN then aged each by keeping whichever of over 100 local disturbances lowered it, and r²SCAN+rVV10 relaxed it to zero stress. Plain r²SCAN then relaxed its atoms once more. Each site is a random Hf atom of a cell. The film only relaxes about the defect, and isn't melted or annealed with it, so an impurity that was there during growth may be bonded otherwise. Our plane-wave PAW DFT code relaxed each charge at fixed volume and spin, first in r²SCAN (500 eV) from distorted starts and from the neighbouring charges' structures, and then in HSE06 (450 eV) from the best of those, at the k-point (¼, ¼, ¼), with Γ too for the band edges. Spin–orbit coupling and zero-point motion are left out. Charged cells have Kumagai and Oba's correction, and vertical levels that of Gake et al., both in our own code, with the film's dielectric constants from perturbation theory in r²SCAN, at Γ in one to three of its cells.", "known_error": "In our tests, mostly on vacancies, H and main-group guests in oxides and nitrides, a site's thermodynamic level in HSE06 moved by 0.05 eV in VASP at the same structures (root mean square), by 0.2 in a cell four times as large, and by 0.2 with 60% more starts, which moved a mean of six sites by 0.1. Most hardly moved, and a few by 1 eV or more. Those starts moved HSE06's vertical levels by 0.4 eV, and formation energies in both HSE06 and r²SCAN by 0.2, apart from two sites in Si₃N₄. Where we compared them, HSE06's gaps of such cells lay from about 1.5 eV under measured ones (SiO₂ and AlN) to about 1 over (Nb₂O₅), so whether a level near an edge is in a real film's gap isn't settled.", "check_against_measurements": "In HSE06, eleven vertical levels in amorphous oxides were 0.9 eV from measured absorption, photoemission and detrapping energies (root mean square), which misses our bar of 0.6, though an absorption also has the attraction that these leave out. The error in a change was 1.2 eV, against 2.1 for predicting none. HSE06's thermodynamic levels in two silicate glasses failed against redox potentials in melts: under 80% of pairs were in order, and changes were worse than predicting none. A melt compensates each charge and these cells don't, and the errors follow the defect's charge, by about 1 eV for each unit.", "definitions": "A level is the Fermi level at which two relaxed charges are equal in energy, whatever barrier lies between them. A vertical level keeps the atoms of its first charge, and has no attraction between electron and hole. Each method's edges are its own highest filled and lowest empty levels of the same cell with nothing added. They can be tail states, and they and the film's own traps can lie on the miscoordinated atoms that a fast quench leaves. U is the level at which a charge gains an electron less that at which it loses one. It is given only at sites where every carrier is on or beside the defect, and the spin on the La changes in both steps with no bond between anions made or broken, so its mean needn't be the difference of the mean levels. A carrier counts as spread if under about half of it lies in a sphere of 15 atoms' volume. So small a cell can't hold a shallow, hydrogen-like state. A state with no unpaired electron is spin-restricted. Each method has its own state of each charge, which is the lowest that it found, except that one with a spread carrier has to be 0.7 eV lower to count, and one with a carrier trapped elsewhere 0.5 eV. Charges that weren't tried can be lower, as the film itself can trap further carriers. A bond is any contact within 0.45 Å of the covalent radii's sum that no third atom bridges at over 80°. Formation energies have the Fermi level at the method's own valence edge, and exchange atoms with double hcp La and hcp Hf. They leave out what the glass itself gained, where undoing the defect shows a gain. If the La held all the change, its formal valence would be the charge plus 4. An atom's spin or share is that in its Voronoi cell.", "charges_tried": ["0", "−1"], "site": "5 of 6", "place_angstrom": [9.13, 1.92, 3.62], "bonds_of_the_Hf_that_was_there_in_r2scan": "O at 2.01, O at 2.01, O at 2.09, O at 2.13, O at 2.15, O at 2.15 Å", "the_host_cells_atoms_by_number_of_bonds_in_r2scan": {"Al": {"4": 15, "5": 12, "6": 1}, "Hf": {"5": 1, "6": 10, "7": 3}, "O": {"2": 6, "3": 56, "4": 8}}, "structure_before_relaxing_made_from_the_r2scan_host": {"lattice_angstrom": [[10.618, 0.159, -0.004], [0.159, 11.308, 0.23], [-0.005, 0.229, 10.898]], "positions_angstrom": {"Al1": [0.99, 9.96, 5.15], "Al2": [2.52, 11.26, 3.13], "Al3": [4.6, 9.72, 4.42], "Al4": [9.24, 10.96, 9.61], "Al5": [4.25, 2.27, 3.97], "Al6": [3.45, 5.4, 7.94], "Al7": [0.37, 10.29, 1.71], "Al8": [7.95, 9.86, 1.03], "Al9": [1.33, 5.86, 6.26], "Al10": [2.02, 4.98, 10.68], "Al11": [8.77, 0.58, 6.3], "Al12": [4.76, 6.37, 10.6], "Al13": [8.96, 1.45, 0.62], "Al14": [5.3, 5.09, 2.77], "Al15": [1.32, 0.73, 10.4], "Al16": [6.18, 1.04, 2.01], "Al17": [0.28, 8.64, 10.12], "Al18": [4.34, 3.21, 1.13], "Al19": [1.11, 1.17, 5.49], "Al20": [1.08, 3.37, 8.15], "Al21": [9.32, 8.65, 3.55], "Al22": [3.36, 9.65, 9.55], "Al23": [10.14, 5.83, 8.77], "Al24": [3.46, 7.29, 4.1], "Al25": [6.49, 0.38, 4.96], "Al26": [2.28, 7.64, 0.85], "Al27": [2.99, 8.5, 6.92], "Al28": [2.62, 1.19, 8.22], "Hf29": [7.99, 7.47, 10.2], "Hf30": [9.93, 8.75, 7.07], "Hf31": [6.82, 5.94, 7.63], "Hf32": [6.51, 9.34, 7.4], "Hf33": [1.32, 2.82, 2.35], "Hf34": [6.52, 7.05, 4.59], "Hf35": [5.72, 0.67, 9.84], "Hf36": [5.57, 2.73, 7.17], "Hf37": [8.48, 2.88, 8.6], "Hf38": [5.12, 9.12, 1.51], "Hf39": [1.18, 5.87, 3.1], "Hf40": [9.1, 4.32, 5.71], "Hf41": [8.8, 5.41, 2.33], "O42": [9.84, 7.03, 2.91], "O43": [-0.4, 8.75, 5.03], "O44": [10.76, 5.18, 5.09], "O45": [4.16, 9.29, 8.01], "O46": [4.97, 4.94, 0.99], "O47": [6.89, 5.74, 3.03], "O48": [3.45, 5.52, 9.72], "O49": [10.42, 11.64, 10.9], "O50": [6.49, 10.65, 1.79], "O51": [8.18, 5.79, 0.59], "O52": [8.33, 10.14, 6.82], "O53": [2.52, 7.51, 2.63], "O54": [5.89, 7.5, 6.52], "O55": [1.64, 2.17, 9.41], "O56": [6.76, 1.24, 6.45], "O57": [10.59, 6.75, 7.27], "O58": [5.05, 4.78, 7.62], "O59": [10.23, 1.65, 1.87], "O60": [4.64, 5.96, 4.13], "O61": [2.31, 4.28, 3.22], "O62": [3.49, 8.68, 5.24], "O63": [6.07, 6.77, 9.51], "O64": [2.81, 6.82, 7.22], "O65": [4.97, 3.37, 2.82], "O66": [10.62, 11.42, 5.97], "O67": [7.7, 8.43, 4.06], "O68": [5.77, 10.23, 5.6], "O69": [8.99, 0.97, 8.14], "O70": [7.84, 5.96, 5.76], "O71": [7.95, 7.96, 8.06], "O72": [8.13, 0.37, 4.42], "O73": [9.1, 2.97, 10.39], "O74": [4.14, 7.57, 0.55], "O75": [10.39, 9.83, 8.73], "O76": [0.83, 8.78, 0.91], "O77": [2.26, -0.05, 4.84], "O78": [2.14, 8.4, 9.92], "O79": [8.38, 5.52, 8.87], "O80": [8.55, 3.84, 3.77], "O81": [9.14, 2.3, 5.74], "O82": [1.06, 10.2, 3.36], "O83": [5.16, 8.28, 3.45], "O84": [6.88, 8.38, 0.8], "O85": [0.81, 4.68, 9.48], "O86": [9.29, 9.92, 2.24], "O87": [1.63, 1.9, 6.98], "O88": [1.64, 6.0, 0.91], "O89": [4.33, 1.43, 8.38], "O90": [7.76, 1.75, 1.97], "O91": [5.18, 1.71, 0.68], "O92": [10.57, 4.48, 2.12], "O93": [4.48, 10.43, 10.74], "O94": [1.75, 0.12, 1.15], "O95": [4.0, 10.35, 2.89], "O96": [7.82, 0.41, 10.65], "O97": [10.08, 7.26, 9.83], "O98": [0.55, 2.11, 4.11], "O99": [2.31, 11.07, 9.36], "O100": [10.04, 3.94, 7.63], "O101": [2.12, 4.47, 7.22], "O102": [8.93, 9.39, 10.57], "O103": [7.35, 3.9, 7.08], "O104": [2.63, 3.32, 0.68], "O105": [5.53, 1.03, 3.66], "O106": [4.38, 2.61, 5.63], "O107": [2.01, 6.57, 4.81], "O108": [2.95, 1.66, 2.95], "O109": [6.58, 10.49, 9.0], "O110": [6.56, 2.34, 9.05], "O111": [1.36, 9.09, 6.71], "La112": [9.13, 1.92, 3.62]}}, "gap_in_hse06_ev": 5.74, "gap_in_r2scan_ev": 4.64, "levels": [{"charges": "0/−1", "above_valence_edge_in_hse06_ev": 0.92, "below_conduction_edge_in_hse06_ev": 4.82, "above_valence_edge_in_r2scan_ev": 0.24, "notes_on_hse06": ["Here the spin changes on the atoms beside the La, and hardly on the La itself."]}], "vertical_levels": [{"from_charge": "0", "to_charge": "−1", "above_valence_edge_in_hse06_ev": 2.53, "below_conduction_edge_in_hse06_ev": 3.21}], "states_in_hse06": [{"charge": "0", "unpaired_electrons": 1, "carriers": "on or beside the defect", "lowest_of_the_charges_tried_at_fermi_levels": "below 0.92 eV", "formation_energy_in_r2scan_ev": 3.57, "bonds_of_the_added_La": "O at 2.23, O at 2.33, O at 2.35, O at 2.37, O at 2.38, O at 2.59, O at 2.86 Å", "atoms_with_most_spin": [{"atom": "O81", "spin": 0.73, "from_the_added_atom_angstrom": 2.6, "bonds": "Al at 1.93, Hf at 2.24, Hf at 2.35, La at 2.59 Å"}, {"atom": "O56", "spin": 0.21, "from_the_added_atom_angstrom": 3.8, "bonds": "Al at 1.76, Hf at 2.09, Al at 2.23, Hf at 2.83 Å"}], "other_minima": [{"uncorrected_energy_over_this_in_hse06_ev": -0.1, "unpaired_electrons": 1, "carriers": "some trapped elsewhere in the film"}, {"uncorrected_energy_over_this_in_hse06_ev": 0.38, "unpaired_electrons": 1}], "unpaired_electrons_tried_in_either_method": [1], "starts": {"HSE06": 3, "r²SCAN": 11}, "largest_force_ev_per_angstrom": 0.015, "relaxed_positions_of_atoms_that_moved_over_0.15_angstrom": {"Al11": [8.81, 0.35, 6.27], "Al13": [9.1, 1.45, 0.39], "Al16": [6.26, 1.1, 1.88], "Al19": [1.31, 1.18, 5.45], "Hf37": [8.47, 2.67, 8.3], "O50": [6.49, 10.71, 1.63], "O52": [8.35, 9.98, 6.87], "O59": [10.51, 1.81, 1.5], "O61": [2.4, 4.41, 3.15], "O66": [10.67, 11.55, 5.84], "O69": [9.04, 0.74, 8.05], "O72": [8.09, 0.12, 4.57], "O73": [9.23, 2.83, 10.03], "O75": [10.42, 9.68, 8.72], "O76": [0.76, 8.64, 0.95], "O81": [8.92, 2.26, 6.03], "O90": [7.84, 1.75, 1.65], "O94": [1.83, -0.13, 1.06], "O96": [7.87, 0.34, 10.5], "O98": [0.78, 2.23, 4.18], "O105": [5.68, 1.07, 3.56], "O106": [4.41, 2.47, 5.57], "La112": [9.25, 1.71, 3.52]}}, {"charge": "−1", "unpaired_electrons": 0, "lowest_of_the_charges_tried_at_fermi_levels": "above 0.92 eV", "formation_energy_in_r2scan_ev": 3.81, "correction_included_in_hse06_ev": 0.1, "bonds_of_the_added_La": "O at 2.22, O at 2.34, O at 2.35, O at 2.35, O at 2.43, O at 2.55, O at 2.86 Å", "unpaired_electrons_tried_in_either_method": [0], "starts": {"HSE06": 1, "r²SCAN": 9}, "largest_force_ev_per_angstrom": 0.025, "relaxed_positions_of_atoms_that_moved_over_0.15_angstrom": {"Al4": [9.27, 10.82, 9.57], "Al11": [8.82, 0.44, 6.24], "Al13": [9.08, 1.46, 0.38], "Al19": [1.27, 1.18, 5.46], "Hf37": [8.48, 2.64, 8.23], "O59": [10.51, 1.83, 1.46], "O61": [2.42, 4.39, 3.13], "O66": [10.68, 11.51, 5.81], "O69": [9.02, 0.71, 8.04], "O72": [8.06, 0.18, 4.57], "O73": [9.23, 2.78, 9.98], "O75": [10.42, 9.68, 8.73], "O76": [0.76, 8.62, 0.95], "O81": [9.09, 2.31, 6.02], "O90": [7.84, 1.74, 1.66], "O94": [1.82, -0.12, 1.07], "O96": [7.85, 0.31, 10.51], "O98": [0.84, 2.18, 4.12], "O105": [5.65, 1.07, 3.58], "O108": [3.04, 1.64, 2.81], "La112": [9.25, 1.75, 3.54]}}]}